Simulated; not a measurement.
{"film": "Mo", "face": "Mo(110)", "precursor": "MoO2I2", "co_reactants": ["O2", "NH3"], "about": "A calculated cycle of thermal atomic layer deposition (ALD), in growth on one face of the film itself, so it says nothing of nucleation on another material. Its values are calculated, and use a measurement only where they say so. The precursor and the process may never have been tried, and volatility wasn't calculated. * marks an adsorbed species, (g) a gas and (s) a solid. Formulas show which atoms are joined, and no multiple bonds.", "caveat": "In rev-vdW-DF2's tests of this slab with Cl, CO and an adatom, a finer k-mesh than the energies' moved an energy of adsorption by up to 0.03 eV (1.5%), a wider cell (where the site was the same) by 0.02 eV (0.8%), and more held layers by 0.02 eV (0.9%), where the percentages are of those energies' mean size.", "series": ["Thermal ALD on Mo(110) with O2 and then NH3, in which the metal's precursor changes", "Thermal ALD on Mo(110) from MoO2I2, in which the co-reactant changes", "Thermal ALD from MoO2I2 and O2 and then NH3, in which the film or its face changes"], "conditions": "MoO2I2 at 10 Pa for 2 s, then O2 at 100 Pa for 10 s, then NH3 at 100 Pa for 10 s, each followed by 5 s in vacuum.", "method": {"slab": "The slab was cut from the crystal at rev-vdW-DF2's lattice (a = 3.149 Å), and is 6.7 Å thick, with its lowest 50% of atoms held.", "dft": "Plane-wave PAW DFT in our DFT code. Each adsorbed fragment and each step was calculated alone on a slab about 11 to 14 Å wide. Learned potentials proposed poses and paths, and rev-vdW-DF2 gave the structures and the adsorbates' harmonic vibrations. r²SCAN+rVV10, optB88-vdW and RPBE are single points on those. optB88-vdW is close kin to rev-vdW-DF2, so their agreement shows little. RPBE has no dispersion, and can leave a molecule unbound on those structures, which acts as a false barrier to its landing, so its kinetics means little for bulky precursors.", "network": "The steps were listed by rule: the loss of each ligand, the scissions of small fragments, chosen transfers of H and of ligands, and the ways to volatile products. A step outside that list may be faster. A metal complex or silane that any of our cycles doses is taken only in the pose in which it lands, even where a step makes it on the face. Some have a form that is lower by 0.2 to about 2 eV, so such a step can be far too slow.", "rates": "Harmonic transition-state theory, on the adsorbates' own modes less a saddle's lowest, with those under 50 cm⁻¹ raised to that, and ideal gases with their full entropy. There's no tunnelling, and equivalent paths count once. Diffusion and a molecule's landing in its adsorbed state are assumed to have no barrier. An atom joins or leaves a solid, with no barrier, as a bare adatom. On a flat face a lone one usually lies well above the solid, so the last ligand may leave more easily at a real step or island. A metal atom can also do so with one of the face's O, as at a kink, and in a further run with one halogen. Either can give etching, which may or may not be real. Where DFT's layers of a compound film's own elements, or of Al or Zn, gather into islands, atoms also pass straight between those and the solids, which can speed etching as well as growth, though a step's values are a lone adatom's. Other atoms first have to leave theirs.", "simulation": "Our own mean-field rate equations, with 15 sites a nm² and nothing fitted to measurements, ran from the clean face for up to 100 cycles. Residues can go on building up for thousands, so even a growth that isn't marked as still changing may later fall, or stop. By-products never return, one with a metal, Si or B but no C or H leaves no faster than its vapour pressure in that functional allows (where it isn't also a reactant, and the calculated solids and 100 Pa of O2 can make it up; RPBE's is often many powers of ten above the others', and can give false etching), and the face keeps its structure. In a cycle, residues stay on top and block the face, and a solid that their chemical potentials favour is only noted. The precursor was also run by itself, on the steps that all its cycles on this face share, and once more with its metal's carbides, nitrides, oxides and phosphides free to grow and one atomic layer of the film within reach. Any carbon of its own can also become graphite, with no barrier, in a third such run, and in no other. In those three its own O, and its N except on a nitride, are crowded as its other fragments are. No other solid has a surface of its own, so the model can miss the growth of an oxide that ends a real window. The cycles ended sooner only where they repeated exactly, or were very slow to integrate. Any others are marked as still changing if their deposit varied by over 5% plus 0.005 atoms a nm² in the last 30, unless they swing. A swing's mean can depend on the time steps. Bare foreign adatoms that are under 1e-20 a site name no solid, unless the face also holds islands of them, or bare carbon chains. A gas whose solids weren't calculated is assumed to have another halide's vapour pressure: MoOI4 takes MoOBr4's. In rev-vdW-DF2 at 300 °C, 37 pairs of one metal's like chlorides, bromides and iodides, of which at least one was under 100 Pa, differed by a mean 0.8 powers of ten (6% of the free energy of vaporisation), and Mo's and Rh's fluorides by up to 4.", "crowding": "A fragment's binding weakens as in DFT's layers of it, or of one with the same two or more atoms other than H, and steeply beyond the densest, which a small cell can make too sharp for a large ligand. Any other, and NH3, is raised by the layer's spreading pressure times its van der Waals footprint, and if it's volatile by at most its binding. Any attraction in DFT's layers is left out, unless single atoms gather into islands. A gas with a calculated vapour pressure counts as volatile above 1e-4 Pa, a sharp switch that can itself start or stop the growth. Only this cycle's own layers lend their curves, so another cycle on this face may crowd the same fragment differently. A molecule that may lie on top of the layer takes almost no room, so one that evaporates slowly can pile up past a layer. A metal complex's saddle is raised as its reactants are, and any other by the mean of its two sides. There are no hydrogen bonds between unlike species, so NH3 and H2O are hindered too much. In 5678 of our rev-vdW-DF2 calculations of a fragment or a saddle in a layer of another, made after this rule was chosen, the mean rise was 0.52 eV, and 0.80 eV by this rule, whose mean error was 0.50 eV (77% of the rises' mean size). 40% of those layers were of O, CO, Cl or F, and 75% on pure metals. A full layer can jam, since a step's products need their whole size in it, which can give a false lack of growth. Growth can be very sensitive to those sizes: making one residue 7% smaller cut one cycle's a hundredfold, and giving fragments that differ only in H their own sizes, in place of one, moved some onsets by over 200 K, in several functionals alike. The model also assumes that H crowds only H, that bare metal atoms crowd only each other, that a co-reactant's own O, N, halogen, Si, B, Al or Zn species crowd only each other (but for O beside a halide or oxide precursor), and that all the rest crowd each other. In DFT's layers those groups do crowd each other. The assumption stands in for a real layer's defects and for reactions on top of it, so the groups' amounts can add up to more than a real face holds. One further run has a single group."}, "checks_against_measurements": ["This model missed our pass mark against published processes (70% of each outcome right, and temperatures within 50 K, better than guessing their median and 75% in order). So did an earlier version, whose cases guided its changes. It ran at its own doses, on flat faces, and is fitted to no case, but wasn't built blind to any. Growth counted, self-limited or not, at any temperature that the paper tried, unless one foreign solid stayed favoured. The figures are rev-vdW-DF2's. Its new cases are too few for a pass. Of 6 processes that grew the metal, it grew it in 3, but all of those are just old cases with one more dose. In 6 that grew an oxide or a nitride, it grew no metal, but nothing else either. For 7 precursors, its temperatures of decomposition were a mean 219 K from the published ones (42% of the absolute temperature; +162 K with its sign), or 120 K (23%; +40 K) if their carbon can become graphite, against 85 K for guessing their median. Many of the published ones are only upper bounds, and one is disputed. On the old cases, which are no test of the changes, it grew the metal in 19 of the 24 that did (RPBE in 4, and rev-vdW-DF2 in 2 if every adsorbate crowds every other), and wrongly in 3 of the 11 that didn't. It was off by 78 K (16%; +58 K) in 18 lowest reported temperatures of growth, against 47 K for guessing, and by 267 K (50%; +255 K) in 8 of decomposition, or 126 K (24%; +37 K) with graphite, against 86 K. Temperatures outside 50 to 650 °C count as those ends, and without graphite 9 of the 15 precursors didn't decompose below 650 °C. Most of the processes that grew the metal burn the ligands of Ru, Rh or Ir, and none confirms the model's growth from a chloride, or of a silicide or an aluminide.", "Against the tabulated enthalpies of 26 whole reactions of 12 precursors (halides, carbonyls and RuO₄), for each molecule of precursor, the mean absolute error was 1.57 eV (47% of the mean size) in rev-vdW-DF2, 1.59 (47%) in r²SCAN+rVV10, 1.94 (57%) in optB88-vdW and 1.76 (52%) in RPBE. Every one was too far uphill in every method, so the methods' spread doesn't show this error. VASP repeated three of them in all but RPBE, and was a further 0.05 to 0.36 eV uphill (2% to 13% of the error). In rev-vdW-DF2, 93 differences between them of over 0.3 eV (5.1 on average) were 15% off, and 95% had the right sign. So rev-vdW-DF2 missed our pass mark (0.5 eV and 15%). For 3 that burn two precursors' ligands, the mean absolute error was 5.53 eV (8.9% of the mean size) in rev-vdW-DF2, 4.46 (7.1%) in r²SCAN+rVV10, 5.67 (9.1%) in optB88-vdW and 4.88 (7.8%) in RPBE. So rev-vdW-DF2 missed our pass mark (the same).", "Against 15 barriers of small molecules on Ru, Rh, Ir and NiAl, derived from measurements (three are those of functionals that match molecular beams, one of them RPBE), the mean absolute error was 0.41 eV (46% of the mean size) in rev-vdW-DF2, 0.50 (55%) in r²SCAN+rVV10, 0.35 (39%) in optB88-vdW and 0.16 (18%) in RPBE. On average rev-vdW-DF2 put the 7 from the gas 0.56 eV (77%) too low, the 5 splittings on the surface 0.29 eV (31%) too low and the 3 recombinations 0.28 eV (22%) too high. In rev-vdW-DF2, 29 differences between them of over 0.2 eV (0.87 on average) were 58% off, and 86% had the right sign. So rev-vdW-DF2 missed our pass mark (0.2 eV and 25%, with differences under 50% off and 85% right in sign). RPBE met it. Trends between faces are barely tested. No measured case had a halogen, a precursor or a large ligand, or was on Mo or a silicide.", "Against 9 binding energies of H, O and small molecules on Ru, Rh and Ir, derived from measurements, the mean absolute error was 0.33 eV (29% of the mean size) in rev-vdW-DF2, 0.49 (43%) in r²SCAN+rVV10, 0.33 (29%) in optB88-vdW and 0.29 (25%) in RPBE. In rev-vdW-DF2, all of them were too strong. RPBE's error is mostly that of NH₃ and two alkanes, which it binds too weakly or not at all. In rev-vdW-DF2, 7 differences between them of over 0.2 eV (0.61 on average) were 25% off, and 100% had the right sign. So rev-vdW-DF2 missed our pass mark (0.2 eV and 25%, with differences under 50% off and 85% right in sign). Trends between faces are barely tested. No measured case had a halogen, a precursor or a large ligand, or was on Mo or a compound."], "this_network": {"fragments": 37, "steps": {"with a saddle": 53, "with no saddle on their lowest proposed path": 3, "with an estimated top": 1, "dropped, since a fragment of theirs falls apart by itself": 4, "left out for want of a value": 2}, "layers": 9, "left_out": ["MoI* + H* → Mo* + HI*", "NH3* + I* → NH2* + HI*"]}, "how_steps_are_given": "Each functional's list is the reaction energy and the barrier (electronic, in eV), and log10 of the rate constant per second at 200, 300 and 400 °C. All are for the bare face, and count from reactants that lie apart, so crowding changes them. A rate is the constant times each reactant's coverage, and a landing's is for one site at its dose's pressure. The bonds and the prefactor are rev-vdW-DF2's, and the prefactor goes with the electronic barrier at 300 °C. The lists of fastest steps rank only scissions, chosen transfers and desorption, and not additions or most other reverse steps, which may be faster.", "cycle": {"simulation": "rev-vdW-DF2's at 400 °C", "outcome": "no growth of Mo, with solid MoO2 favoured", "route": "A closed route for one unit of film, which doesn't run at any useful rate. It's pieced together from the commonest steps in any of that simulation's cycles, with a preference for taking up a co-reactant and for ordinary by-products. On balance this route takes up no O2.", "net": {"reaction": "MoO2I2(g) + 2/3 NH3(g) → Mo(s) + 1/3 N2(g) + O2(g) + 2 HI(g)", "electronic energy, and free energy at 200, 300 and 400 °C with each gas at 1 bar, in eV": {"rev-vdW-DF2": [5.99, 4.71, 4.5, 4.29], "r²SCAN+rVV10": [6.04, 4.76, 4.55, 4.34], "optB88-vdW": [6.2, 4.92, 4.71, 4.49], "RPBE": [6.08, 4.8, 4.59, 4.38]}, "agreement": "The functionals agree on the sign at 300 °C, where they differ by up to 0.21 eV, or 5% of its mean size.", "by_other_methods": {"about": "Enthalpy at 298 K, partly from measurement. The gases and the solid's free atoms are in each method, in Gaussians, with rev-vdW-DF2's vibrations. The atoms condense by their elements' measured enthalpies of sublimation (CRC Handbook, 2000), and a compound forms from its elements in rev-vdW-DF2. It has no spin–orbit coupling, whose lowering of a heavy atom would put deposition further downhill. No rate or simulation uses it. Against the tabulated enthalpies of 12 reductions of gaseous halides and oxides by H₂, the mean absolute error was 0.46 eV (20% of the mean size) in ωB97M-V, 0.55 (23%) in ωB97M(2) and 0.35 (15%) in CCSD(T). So ωB97M-V missed our pass mark (0.5 eV and 15%). On the 26 reactions by which the slabs' methods were checked, the mean absolute error was 0.72 eV (21% of the mean size) in ωB97M-V, 0.85 (25%) in ωB97M(2) and 0.32 (9.4%) in CCSD(T). On the 3 that burn ligands, the mean absolute error was 1.68 eV (2.7% of the mean size) in ωB97M-V, 1.68 (2.7%) in ωB97M(2) and 0.32 (2.1%) in CCSD(T) (on the 1 that gave a value). No scored case had Rh or Ir.", "enthalpy_at_25_°C_eV": {"CCSD(T)": 4.84, "ωB97M-V": 4.1, "ωB97M(2)": 5.25}}}, "doses": [{"dose": "MoO2I2", "sum": "MoO2I2(g) + 2 H* → Mo(s) + 2 HI(g) + 2 O*", "steps": [{"step": "MoO2I2(g) → MoO2I2*", "rev-vdW-DF2": [-6.28, 0.0, 3.6, 3.6, 3.5], "r²SCAN+rVV10": [-7.0, 0.0, 3.6, 3.6, 3.5], "optB88-vdW": [-6.14, 0.0, 3.6, 3.6, 3.5], "RPBE": [-4.01, 0.0, 3.6, 3.6, 3.5]}, {"step": "MoO2I2* → MoO2* + 2 I*, with no saddle by assumption", "note": "Many starts of MoO2I2* fell apart as they relaxed on the learned potential PET-MAD, so the simulation lets it split and rejoin with no saddle, beside any path that has one. DFT didn't test that.", "reaction_energy_eV": {"rev-vdW-DF2": -0.54, "r²SCAN+rVV10": -0.49, "optB88-vdW": -0.56, "RPBE": -0.6}}, {"step": "MoO2* → MoO* + O*", "rev-vdW-DF2": [0.02, 10.8, 11.1, 11.3], "r²SCAN+rVV10": [-0.01, 10.8, 11.1, 11.3], "optB88-vdW": [-0.01, 0.15, 11.0, 11.3, 11.5], "RPBE": [-0.07, 0.07, 11.8, 11.9, 12.0], "bonds_at_the_saddle": "Mo–O 3.15 Å", "log10_prefactor": 12.6}, {"step": "MoO* → Mo(s) + O*, as at a kink, with no saddle by assumption", "reaction_energy_eV": {"rev-vdW-DF2": -1.58, "r²SCAN+rVV10": -1.63, "optB88-vdW": -1.51, "RPBE": -1.52}}, {"step": "H* + O* → OH*", "times": "2", "rev-vdW-DF2": [1.12, 1.76, -4.9, -1.6, 0.7], "r²SCAN+rVV10": [1.17, 1.86, -5.9, -2.5, 0.0], "optB88-vdW": [1.12, 1.82, -5.4, -2.1, 0.3], "RPBE": [1.11, 1.74, -4.6, -1.4, 0.8], "bonds_at_the_saddle": "O–H 1.16 Å", "log10_prefactor": 13.9}, {"step": "OH* + I* → HI* + O*", "times": "2", "rev-vdW-DF2": [1.33, 1.43, -0.7, 1.7, 3.4], "r²SCAN+rVV10": [1.49, 1.59, -2.4, 0.3, 2.2], "optB88-vdW": [1.32, 1.44, -0.8, 1.6, 3.3], "RPBE": [1.26, 1.45, -0.9, 1.5, 3.2], "bonds_at_the_saddle": "I–H 1.75 Å, H–O 1.74 Å", "log10_prefactor": 14.3}, {"step": "HI* → HI(g)", "times": "2", "rev-vdW-DF2": [0.91, 0.91, 5.8, 7.4, 8.5], "r²SCAN+rVV10": [1.01, 1.01, 4.8, 6.6, 7.8], "optB88-vdW": [0.89, 0.89, 6.1, 7.6, 8.7], "RPBE": [0.32, 0.32, 12.2, 12.6, 12.9], "log10_prefactor": 15.4}]}, {"dose": "O2", "sum": "2 O* → O2(g)", "steps": [{"step": "2 O* → O2*, with no saddle by assumption", "note": "Many starts of O2* fell apart as they relaxed on the learned potential PET-MAD, so the simulation lets it split and rejoin with no saddle, beside any path that has one. DFT didn't test that.", "reaction_energy_eV": {"rev-vdW-DF2": 6.85, "r²SCAN+rVV10": 7.38, "optB88-vdW": 6.89, "RPBE": 6.29}}, {"step": "O2* → O2(g)", "rev-vdW-DF2": [1.65, 1.65, -1.2, 1.7, 3.7], "r²SCAN+rVV10": [1.42, 1.42, 1.2, 3.7, 5.4], "optB88-vdW": [1.7, 1.7, -1.8, 1.2, 3.3], "RPBE": [1.24, 1.24, 3.1, 5.3, 6.8], "log10_prefactor": 16.2}]}, {"dose": "NH3", "sum": "2/3 NH3(g) → 1/3 N2(g) + 2 H*", "steps": [{"step": "NH3(g) → NH3*", "times": "2/3", "rev-vdW-DF2": [-1.12, 0.0, 5.3, 5.2, 5.2], "r²SCAN+rVV10": [-1.21, 0.0, 5.3, 5.2, 5.2], "optB88-vdW": [-1.12, 0.0, 5.3, 5.2, 5.2], "RPBE": [-0.67, 0.0, 5.3, 5.2, 5.2]}, {"step": "NH3* → NH2* + H*", "times": "2/3", "rev-vdW-DF2": [-0.83, 0.76, 5.8, 6.9, 7.7], "r²SCAN+rVV10": [-0.9, 0.78, 5.7, 6.8, 7.6], "optB88-vdW": [-0.82, 0.82, 5.2, 6.4, 7.3], "RPBE": [-0.65, 0.92, 4.1, 5.5, 6.5], "bonds_at_the_saddle": "N–H 1.33 Å", "log10_prefactor": 13.6}, {"step": "NH2* → NH* + H*", "times": "2/3", "rev-vdW-DF2": [-0.92, 0.52, 9.3, 10.0, 10.5], "r²SCAN+rVV10": [-1.03, 0.5, 9.5, 10.1, 10.6], "optB88-vdW": [-0.89, 0.59, 8.5, 9.3, 9.9], "RPBE": [-0.81, 0.62, 8.2, 9.1, 9.7], "bonds_at_the_saddle": "N–H 1.27 Å", "log10_prefactor": 14.5}, {"step": "NH* → H* + N*", "times": "2/3", "rev-vdW-DF2": [-0.2, 1.16, 2.6, 4.5, 5.9], "r²SCAN+rVV10": [-0.25, 1.21, 2.1, 4.1, 5.5], "optB88-vdW": [-0.2, 1.22, 2.0, 4.0, 5.4], "RPBE": [-0.2, 1.19, 2.4, 4.3, 5.7], "bonds_at_the_saddle": "N–H 1.30 Å", "log10_prefactor": 14.8}, {"step": "2 N* → N2*", "times": "1/3", "rev-vdW-DF2": [1.97, 2.59, -13.7, -8.9, -5.6], "r²SCAN+rVV10": [2.1, 2.78, -15.8, -10.7, -7.0], "optB88-vdW": [2.07, 2.63, -14.1, -9.3, -5.8], "RPBE": [2.01, 2.6, -13.8, -9.0, -5.6], "bonds_at_the_saddle": "N–N 1.82 Å", "log10_prefactor": 13.8}, {"step": "N2* → N2(g)", "times": "1/3", "rev-vdW-DF2": [1.61, 1.61, -0.6, 2.4, 4.4], "r²SCAN+rVV10": [1.8, 1.8, -2.6, 0.7, 3.0], "optB88-vdW": [1.5, 1.5, 0.6, 3.3, 5.2], "RPBE": [0.78, 0.78, 8.3, 9.7, 10.6], "log10_prefactor": 16.5}]}]}, "competing_reactions": {"fastest_steps_of_each_reactant_and_ligand": {"MoO2I2*": [{"step": "MoO2I2* → MoO2* + 2 I*, with no saddle by assumption", "values": "as above"}, {"step": "MoO2I2* → MoO2I* + I*", "rev-vdW-DF2": [-0.36, 0.35, 9.0, 9.6, 10.1], "r²SCAN+rVV10": [-0.3, 0.39, 8.6, 9.3, 9.8], "optB88-vdW": [-0.38, 0.29, 9.6, 10.2, 10.5], "RPBE": [-0.38, 0.33, 9.2, 9.8, 10.3], "bonds_at_the_saddle": "Mo–I 3.85 Å", "log10_prefactor": 12.7}, {"step": "MoO2I2* → MoOI2* + O*", "rev-vdW-DF2": [-0.27, 0.42, 8.5, 9.2, 9.8], "r²SCAN+rVV10": [-0.24, 0.45, 8.2, 9.0, 9.6], "optB88-vdW": [-0.32, 0.4, 8.7, 9.4, 10.0], "RPBE": [-0.33, 0.38, 8.9, 9.6, 10.1], "bonds_at_the_saddle": "Mo–O 2.69 Å", "log10_prefactor": 12.9}, {"step": "MoO2I2* → MoO2I2(g)", "rev-vdW-DF2": [6.28, 6.28, -47.5, -35.9, -27.9], "r²SCAN+rVV10": [7.0, 7.0, -55.2, -42.3, -33.3], "optB88-vdW": [6.14, 6.14, -46.0, -34.7, -26.9], "RPBE": [4.01, 4.01, -23.3, -16.0, -10.9], "log10_prefactor": 19.3}], "O2*": [{"step": "O2* → 2 O*", "rev-vdW-DF2": [-6.85, 0.08, 11.6, 11.7, 11.8], "r²SCAN+rVV10": [-7.38, 0.05, 11.9, 12.0, 12.1], "optB88-vdW": [-6.89, 0.08, 11.6, 11.8, 11.9], "RPBE": [-6.29, 0.14, 11.0, 11.2, 11.4], "bonds_at_the_saddle": "O–O 1.30 Å", "log10_prefactor": 12.4}, {"step": "O2* → O2(g)", "values": "as above"}], "NH3*": [{"step": "NH3* + N* → NH2* + NH*", "rev-vdW-DF2": [-0.63, 0.58, 7.3, 8.1, 8.7], "r²SCAN+rVV10": [-0.65, 0.62, 7.0, 7.8, 8.4], "optB88-vdW": [-0.62, 0.6, 7.1, 7.9, 8.5], "RPBE": [-0.45, 0.7, 6.1, 7.1, 7.8], "bonds_at_the_saddle": "N–H 1.22 Å, N–H 1.45 Å", "log10_prefactor": 13.2}, {"step": "NH3* → NH2* + H*", "values": "as above"}, {"step": "NH3* → NH3(g)", "rev-vdW-DF2": [1.12, 1.12, 4.3, 6.2, 7.5], "r²SCAN+rVV10": [1.21, 1.21, 3.3, 5.4, 6.8], "optB88-vdW": [1.12, 1.12, 4.3, 6.2, 7.4], "RPBE": [0.67, 0.67, 9.1, 10.2, 10.8], "log10_prefactor": 16.0}]}, "the_precursor_alone": {"about": "One dose and purge of the precursor on the clean face at 400 °C, in rev-vdW-DF2's simulation.", "gases_given_off_less_taken_up_per_nm2": {"MoO2I2(g)": -11, "MoOI3(g)": 7.0, "I2(g)": 0.067, "MoOI2(g)": 0.014}, "left_on_each_nm2": {"O*": 14}, "doubt": "For its gases to leave at 400 °C, the model's crowding has to weaken their binding: MoOI3's by at least 4.2 eV. On a real face they may stay, or react in another way.", "one_of_its_routes": "MoO2I2(g) → 1/3 Mo(s) + 2/3 MoOI3(g) + 4/3 O*", "steps": [{"step": "MoO2I2(g) → MoO2I2*", "values": "as above"}, {"step": "MoO2I2* → MoOI2* + O*", "times": "2/3", "values": "as above"}, {"step": "MoO2I2* → MoO2* + 2 I*, with no saddle by assumption", "times": "1/3", "values": "as above"}, {"step": "MoOI2* + I* → MoOI3*", "times": "2/3", "rev-vdW-DF2": [0.24, 0.45, 7.8, 8.6, 9.2], "r²SCAN+rVV10": [0.24, 0.51, 7.1, 8.1, 8.7], "optB88-vdW": [0.25, 0.44, 7.9, 8.7, 9.3], "RPBE": [0.32, 0.48, 7.4, 8.3, 9.0], "bonds_at_the_saddle": "Mo–I 3.12 Å", "log10_prefactor": 12.5}, {"step": "MoOI3* → MoOI3(g)", "times": "2/3", "rev-vdW-DF2": [6.97, 6.97, -54.2, -41.4, -32.4], "r²SCAN+rVV10": [7.53, 7.53, -60.1, -46.3, -36.6], "optB88-vdW": [6.79, 6.79, -52.3, -39.8, -31.1], "RPBE": [4.58, 4.58, -28.7, -20.4, -14.5], "log10_prefactor": 19.9}, {"step": "MoO2* → MoO* + O*", "times": "1/3", "values": "as above"}, {"step": "MoO* → Mo(s) + O*, as at a kink, with no saddle by assumption", "times": "1/3", "values": "as above"}]}, "by_thermodynamics": {"about": "Each reactant's most favourable overall reaction by itself or with the film, whatever its rate, among the calculated solids and this network's gases, by rev-vdW-DF2's free energy at 300 °C.", "MoO2I2": {"reaction": "Mo(s) + MoO2I2(g) → MoI2(s) + MoO2(s)", "electronic energy, and free energy at 200, 300 and 400 °C with each gas at 1 bar, in eV": {"rev-vdW-DF2": [-2.69, -1.48, -1.24, -1.01], "r²SCAN+rVV10": [-3.13, -1.92, -1.68, -1.45], "optB88-vdW": [-2.95, -1.74, -1.5, -1.27], "RPBE": [-0.73, 0.47, 0.71, 0.95]}, "agreement": "The functionals disagree on the sign at 300 °C, where they differ by up to 2.39 eV, or 186% of its mean size."}, "O2": {"reaction": "Mo(s) + O2(g) → MoO2(s)", "electronic energy, and free energy at 200, 300 and 400 °C with each gas at 1 bar, in eV": {"rev-vdW-DF2": [-6.27, -5.32, -5.13, -4.94], "r²SCAN+rVV10": [-6.48, -5.53, -5.34, -5.15], "optB88-vdW": [-6.56, -5.61, -5.42, -5.23], "RPBE": [-5.19, -4.23, -4.04, -3.86]}, "agreement": "The functionals agree on the sign at 300 °C, where they differ by up to 1.38 eV, or 28% of its mean size."}, "NH3": {"reaction": "2 Mo(s) + NH3(g) → Mo2N(s) + 3/2 H2(g)", "electronic energy, and free energy at 200, 300 and 400 °C with each gas at 1 bar, in eV": {"rev-vdW-DF2": [-0.29, -0.78, -0.82, -0.86], "r²SCAN+rVV10": [-0.12, -0.61, -0.64, -0.69], "optB88-vdW": [-0.35, -0.84, -0.88, -0.92], "RPBE": [0.37, -0.12, -0.16, -0.2]}, "agreement": "The functionals agree on the sign at 300 °C, where they differ by up to 0.72 eV, or 115% of its mean size."}}, "decomposition_in_the_gas": {"method": "Single points in Gaussian bases in our DFT code, on PBE0-D3(BJ) structures, for the single steps that a search with the learned potential OrbMol-v2 found likeliest. Saddles have transition-state theory's rates, and bonds that break without one a ceiling, from rejoining at every collision. The rates are for 10 Pa of the vapour in 100 Pa of N2, and are forward ones alone, so less is lost where the products rejoin. Surfaces, chains and routes of several steps aren't counted, and can be far faster. Against 5 measured rates of silanes' and aluminium alkyls' eliminations at high pressure, the rates were off by a mean factor of 18.1 in ωB97M-V, 19.8 in PBE0-D3(BJ) and 86.0 in r²SCAN-D4. As free-energy barriers, in ωB97M-V, 8 differences between them of over 0.2 eV (0.68 on average) were 29% off, and 100% had the right sign. So ωB97M-V missed our pass mark (tenfold, with differences under 50% off and 85% right in sign). No transition metal's rate was checked, nor the slowing at low pressure. These rates aren't in the simulation.", "MoO2I2": {"fastest_at_400_°C": "MoO2I2 → MoO2I + I", "log10 of a ceiling on the calculated channels' forward rate per second at 200, 300 and 400 °C": {"ωB97M-V": [-12.8, -8.4, -5.3], "PBE0-D3(BJ)": [-15.4, -10.5, -7.0], "r²SCAN-D4": [-16.6, -11.4, -7.8], "ωB97M(2)": [-16.1, -11.0, -7.5], "CCSD(T)": [-15.3, -10.3, -6.9]}}, "O2": {"fastest_at_400_°C": "O2 → 2 O", "log10 of a ceiling on the calculated channels' forward rate per second at 200, 300 and 400 °C": {"ωB97M-V": [-48.3, -38.7, -32.0], "PBE0-D3(BJ)": [-49.1, -39.4, -32.5], "r²SCAN-D4": [-51.4, -41.2, -34.1], "ωB97M(2)": [-47.9, -38.4, -31.7], "CCSD(T)": [-45.8, -36.6, -30.2]}}, "NH3": {"fastest_at_400_°C": "NH3 → NH2 + H", "log10 of a ceiling on the calculated channels' forward rate per second at 200, 300 and 400 °C": {"ωB97M-V": [-38.2, -29.6, -23.6], "PBE0-D3(BJ)": [-36.8, -28.6, -22.7], "r²SCAN-D4": [-36.3, -28.1, -22.3], "ωB97M(2)": [-38.4, -29.8, -23.8], "CCSD(T)": [-37.9, -29.4, -23.5]}}}}, "simulated_growth": {"about": "Simulated every 25 °C. Growth is the metal's atoms a nm² in the last cycle, and counts from 0.15. It's unlimited, as in chemical vapour deposition, if it's over 30 or if a dose of the precursor by itself still deposits over a quarter as much after 200 to 1,900 s of it, on the shared steps, which lack any traps or routes that this cycle's add. That deposit may then still be changing, by tenfold or more. What one reactant deposits otherwise is named at about that share, and etching is a net loss of the metal. Such rates assume an endless supply of gas. Self-limited growth needn't be saturated, since the cycle may clear the residues that stop a reactant by itself. A window is where growth is self-limited, the metal's share of the deposit is within 9 at.% of the film's, the precursor doesn't go on depositing with its residues, and no foreign solid is named. One is named only if it's favoured at the end of every dose (in unlimited growth, of the precursor's), among the elements and the incomplete set of compounds, nearly all binary, that were calculated. The face also has to hold over one atom a nm² of each of its foreign elements, even if only in whole ligands, so a solid may be favoured within a window too. Of several, the one that gains most for each of its atoms is named, though another may be more stable. All four functionals put every checked deposition from a halide, a carbonyl or RuO4 too far uphill, by about half of its enthalpy's mean size, so a lack of growth, or etching, may be false even where they agree.", "doubt": "In rev-vdW-DF2 MoO2I2's dose is over 10,000 times its vapour pressure at 50 to 75 °C, so it would probably just condense there. The model doesn't let it, so any growth there may be false. Near or below the simulated amounts of O*, DFT's layers rebuild the face or react, so their saturation is unsure, and a real face may go on reacting.", "rev-vdW-DF2": {"outcomes": {"50 to 650 °C": "no growth of Mo, with solid MoO2 favoured"}, "°C": [100, 150, 200, 250, 300, 350, 400], "Mo in a cycle": [0, 0, 0, 0, 0, 0, 0], "Mo from the precursor alone": [0, 0, 0, 0, 0.0086, 0, 0], "at_400_°C_where_the_cycles_give_no_growth": {"left_on_each_nm2": {"O*": 15, "N*": 8.7}}}, "r²SCAN+rVV10": {"outcomes": {"50 to 650 °C": "no growth of Mo, with solid MoO2 favoured"}, "°C": [100, 150, 200, 250, 300, 350, 400], "Mo in a cycle": [0, 0, 0, 0, 0, 0, 0], "Mo from the precursor alone": [0, 0, 0, 0.027, 0, 0, 0], "at_400_°C_where_the_cycles_give_no_growth": {"left_on_each_nm2": {"O*": 15, "N*": 10}}}, "optB88-vdW": {"outcomes": {"50 to 650 °C": "no growth of Mo, with solid MoO2 favoured"}, "°C": [100, 150, 200, 250, 300, 350, 400], "Mo in a cycle": [0, 0, 0, 0, 0, 0, 0], "Mo from the precursor alone": [0, 0, 0.012, 0.025, 0, 0, 0], "at_400_°C_where_the_cycles_give_no_growth": {"left_on_each_nm2": {"O*": 16, "N*": 8.1}}}, "RPBE": {"outcomes": {"50 to 650 °C": "no growth of Mo, with solid Mo4O11 favoured"}, "°C": [100, 150, 200, 250, 300, 350, 400], "Mo in a cycle": [0, 0, 0, 0, 0, 0, 0], "Mo from the precursor alone": [0, 0, 0, 0, 0, 0, 0], "at_400_°C_where_the_cycles_give_no_growth": {"left_on_each_nm2": {"O*": 14, "N*": 7.8}}}, "rev-vdW-DF2, if every adsorbate crowds every other": {"50 to 650 °C": "no growth of Mo, with solid MoO2 favoured"}, "rev-vdW-DF2, if a metal atom can join or leave the film with one halogen, as at a kink": {"50 to 650 °C": "no growth of Mo, with solid MoO2 favoured"}}, "one_simulated_cycle": {"about": "Cycle 3 of rev-vdW-DF2's simulation at 400 °C, on each nm². Only the largest amounts are given.", "doses": [{"dose": "MoO2I2", "gases_given_off_less_taken_up": {"N2(g)": 0.18, "O2(g)": 0.0087}, "left_after_its_purge": {"O*": 15, "N*": 8.3}}, {"dose": "O2", "gases_given_off_less_taken_up": {"N2(g)": 0.12, "O2(g)": -0.049}, "left_after_its_purge": {"O*": 15, "N*": 8.1}}, {"dose": "NH3", "gases_given_off_less_taken_up": {"H2(g)": 2.7, "NH3(g)": -1.8, "N2(g)": 0.61, "O2(g)": 0.04}, "left_after_its_purge": {"O*": 15, "N*": 8.7}}]}, "simulated_window_up_to_400_°C": {"rev-vdW-DF2": "none", "r²SCAN+rVV10": "none", "optB88-vdW": "none", "RPBE": "none", "agreement": "No functional has one.", "rev-vdW-DF2, if every adsorbate crowds every other": "none", "rev-vdW-DF2, if the steps whose tops weren't found have no barrier": "none", "rev-vdW-DF2, if a metal atom can join or leave the film with one halogen, as at a kink": "none"}}